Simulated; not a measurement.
{"formula": "CrNiRu", "space_group": "P2_1/m", "property": "electric field gradients and quadrupole couplings", "method": {"name": "r²SCAN", "program": "our DFT code", "known_error": "In our tests on 74 crystals, none a known magnet or with a U, 83 quadrupole couplings lay typically 10% from the measured ones, but small ones can be far off, and in four salts with nearly degenerate d orbitals Fe's Mössbauer splittings were mostly 1.6 to 3 times too large."}, "notes": ["The gradients are for atoms at rest. Vzz is the tensor's principal value of largest size. A coupling is the size of eQVzz/h, for the isotope's tabulated quadrupole moment Q (Stone, IAEA, INDC(NDS)-0833, 2021).", "The gradient at Ni is less sure than the known error says. In our repeats of gradients over 0.3 × 10²¹ V/m² that passed our other checks, our DFT code's and VASP's sizes differed by over a quarter at 17 of 48 sites of Ni and 12 of 44 of Ir, against 4% of all others.", "The gradients are those of the magnetic state, whose order, uneven filling of the orbitals or slight distortion can give a site a gradient or an asymmetry that the structure's symmetry forbids. Where it makes a site's atoms differ, the largest is given. An NQR line leaves out the hyperfine field of that order, which would split it.", "The remaining notes are on the crystal's structure and ground state.", "r²SCAN puts the magnetic metals Cr, Fe and Co too low in energy beside many of their compounds, so one that has been made can seem unstable, most of all where that element is among its competing phases.", "r²SCAN can give a metal moments that are too large, or that the real one lacks, and can choose the wrong order."], "caution": "Some of these results are doubtful; see the notes after them.", "values": {"sites": {"Cr": {"Vzz_1e21_V_per_m2": 0.76, "asymmetry": 0.02, "Vzz_axis": "at 82° to its shortest bond (to Ru)", "isotope": "53Cr", "quadrupole_coupling_size_MHz": 2.74, "highest_NQR_line_MHz": 1.37}, "Ni": {"Vzz_1e21_V_per_m2": -1.64, "asymmetry": 0.18, "isotope": "61Ni", "quadrupole_coupling_size_MHz": 6.4, "highest_NQR_line_MHz": 3.22}, "Ru": {"Vzz_1e21_V_per_m2": 1.87, "asymmetry": 0.19, "isotope": "101Ru", "quadrupole_coupling_size_MHz": 20.8, "highest_NQR_line_MHz": 6.2}}}, "structure": {"cell": {"a": 4.477, "b": 4.138, "c": 4.56, "beta": 119.79}, "sites": [["Cr", "2e", 0.003, 0.25, 0.1768], ["Ni", "2e", 0.3505, 0.25, 0.847], ["Ru", "2e", 0.6743, 0.25, 0.489]], "relaxed_in": "r²SCAN", "starting_structure": "a calculated one from the Alexandria database"}, "ground_state": {"method": "r²SCAN", "program": "our DFT code", "energy_above_hull_meV_per_atom": 88, "magnetic_order": "antiferromagnetic"}, "notes_on_the_results": {"notes": ["By Löwdin's projections, Cr's d orbitals hold 5.07 electrons, and dxy + dx²−y² − (dxz + dyz)/2 − dz² is +0.05, with z along the axis of Vzz. These counts move charge from anions to cations, so they compare only between sites with like neighbours, and to about 0.03 electron. A positive imbalance makes Vzz more positive, but uneven p orbitals, which aren't counted, often outweigh it.", "At Ni and Ru, a coarser mesh of k-points may change the gradient by up to a quarter, or by 0.04 × 10²¹ V/m² where it is small."]}, "run_times": {"this_property": ["Our DFT code, r²SCAN single point with electric field gradients, 2 runs (12 atoms, spin-polarised): 96 s (576 k-points) and 2.5 min (1,232 k-points) on 16 vCPUs (AMD EPYC).", "Our DFT code, r²SCAN single point (12 atoms, 576 k-points, spin-polarised): 1.9 min on 16 vCPUs (AMD EPYC).", "Together these used 97 vCPU-minutes."]}}